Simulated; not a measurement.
{"formula": "AgBi2RuO6", "space_group": "R3", "property": "lattice thermal conductivity", "of": {"temperature_K": 600}, "method": {"name": "the phonons' Boltzmann equation with three-phonon, four-phonon and isotope scattering but none by spins, and wave-like tunnelling between branches, on forces from r²SCAN", "program": "The DFT code, phono3py 4.13 and FourPhonon 1.3, with our own scripts for the force constants", "known_error": "In our tests near 300 K, some in PBEsol, crystals that were too anharmonic for this method or had imaginary modes came out at 0.3 to 4 times the measured value."}, "notes": ["The crystal is taken as perfectly ordered, and any mixing of its elements on one kind of site, as in a solid solution, would usually lower the conductivity, and greatly if their masses differ widely.", "An element's sites are numbered in the order in which the structure lists them.", "Wavevectors q are in the reciprocal axes of the conventional cell.", "The vibrations are calculated without spin–orbit coupling, which can shift them with such heavy atoms.", "The remaining notes are on the crystal's structure and ground state.", "With spin–orbit coupling a gap in r²SCAN is usually too narrow, so it needn't be nearer the real one than the gap without.", "The magnetic orders were compared without spin–orbit coupling, which is strong on Ru, and can change which is lowest.", "r²SCAN can choose the wrong magnetic order, or give one to a crystal that really has none."], "caution": "Some of these results are doubtful; see the notes after them.", "values": {"conductivity_W_per_m_K": null}, "structure": {"cell": {"a": 5.834, "c": 14.26}, "sites": [["Ag", "3a", 0, 0, 0], ["Bi", "3a", 0, 0, 0.2371], ["Bi", "3a", 0, 0, 0.7505], ["Ru", "3a", 0, 0, 0.5366], ["O", "9b", 0.0736, 0.3526, 0.1357], ["O", "9b", 0.0718, 0.6602, 0.2946]], "relaxed_in": "r²SCAN", "starting_structure": "a calculated one from the Alexandria database"}, "ground_state": {"method": "r²SCAN", "program": "dft", "energy_above_hull_meV_per_atom": 47, "magnetic_order": "antiferromagnetic"}, "notes_on_the_results": {"notes": ["The conductivity isn't settled, since at 600 K the calculated widths of its phonons are on average 17.9% of their frequencies, counting none as over 100%, and we trust this perturbation theory only up to 8%. The fitted force constants give no imaginary phonon.", "The solution itself came to 1.02 W/(m K), as a mean over directions. That and the figures below may be far off, and count as no values. In our tests, crystals that were too anharmonic mostly came out at 0.4 to 0.9 times their measured conductivities, but CuI at 4 times. The force constants were fitted to the forces in 70 randomly displaced supercells, with Born charges found by perturbation theory with PBEsol+U, on the crystal as relaxed in that, with a U of 3.5 eV on Ru.", "By direction, the solution came to 1.06 W/(m K) in the plane of a and b, and 0.94 along c.", "The forces are those of the antiferromagnetic state that was calculated, at 0 K. Its spins then have less symmetry than the crystal, so the fit averages the force constants over their domains, and misses the harmonic forces by 1.4%. Heat that the spins carry is left out, and so is their scattering of phonons. That scattering would lower the lattice's part, above all where the spins are disordered. In our test at 300 K, MnF₂, MnO and MnTe, and NiO and Fe₂O₃ with a U, came out at 0.7 to 1.4 times their measured conductivities, but Cr₂O₃ at 3.4 times.", "The heat capacity is 2.82 MJ/(m³ K). In displacements as large as classical thermal motion's, the cubic forces are 24% of the harmonic ones. The strongest bonds set that figure, which says little of a loosely held atom. Over all the modes, most of which carry little heat, the phonons' widths are on average 17.9% of their frequencies. Four-phonon collisions make 32% of the scattering of those that carry the heat.", "Half of the heat is carried by phonons below 34 cm⁻¹, and nine tenths below 271, in a spectrum that reaches 610. Half is carried by free paths of over 2.4 nm, in modes that hold 0.95% of the heat capacity. Half is carried by phonons that are faster than 1.6 km/s, and half by those that live longer than 1.2 ps. These medians follow whichever modes still carry the heat, so more scattering can raise them.", "By frequency, in steps of 50 cm⁻¹ from zero, the shares of the heat are 63, 15, 5, 3, 4, 3, 1, 2 and 1%, with 4% above 450. By branch, counted from the lowest at each wavevector, the first 6 carry 25, 25, 16, 6, 2 and 2%, and the other 24 together 25%.", "These are the 8 modes with the largest shares of the heat on this mesh of 1,215 wavevectors, each with its number of equivalent wavevectors, its frequency, speed and lifetime, and their joint share: branch 3 at q = (0, 0, 1/5), ×2, 15 cm⁻¹, 3.0 km/s, 28 ps, 5.5%; branch 1 at q = (1/9, 0, 0), ×6, 6 cm⁻¹, 1.8 km/s, 12 ps, 3.9%; branch 1 at q = (1/9, 0, 1/5), ×6, 12 cm⁻¹, 2.1 km/s, 7.0 ps, 2.5%; branch 1 at q = (0, 0, 1/5), ×2, 7 cm⁻¹, 2.0 km/s, 30 ps, 2.4%; branch 3 at q = (0, 1/9, 1/5), ×6, 36 cm⁻¹, 4.0 km/s, 1.8 ps, 2.4%; branch 2 at q = (1/9, 0, 0), ×6, 13 cm⁻¹, 1.8 km/s, 6.8 ps, 2.2%; branch 2 at q = (0, 0, 1/5), ×2, 10 cm⁻¹, 1.9 km/s, 24 ps, 1.9%; branch 3 at q = (1/9, 0, 0), ×6, 31 cm⁻¹, 4.0 km/s, 1.1 ps, 1.8%. The modes nearest Γ also stand for the longer waves that the mesh misses, so their shares, and those of the lowest frequencies, depend on the mesh. The four-phonon rates are sampled at random, so the lifetime and share of a mode that is scattered mostly that way can be far off.", "It would be 17% higher without four-phonon scattering, the same with one isotope of each element, and the same by relaxation times, which treat every collision as resisting the flow. Tunnelling between modes gives 72% of it, or 0.73 W/(m K), which is left out of the shares of the heat above. Our own correction for the longest sound waves, which phono3py's mesh samples poorly, gives 3% of the conductivity. In grains of 100 nm, whose walls scatter every phonon, it is 1.00 W/(m K), or 98% as much. That includes 0.73 W/(m K) of tunnelling, which was calculated again with the walls' scattering added to the modes' widths. Of the heat in those grains, tunnelling aside, half is carried below 36 cm⁻¹ and nine tenths below 289, and the lowest three branches carry 62%. With tunnelling, the conductivity within such a grain is 1.05 W/(m K) along a, 1.05 along b and 0.89 along c. Tunnelling isn't calculated again for the mean values without four-phonon scattering and with one isotope of each element, but is held at 0.73 W/(m K).", "By the fitted force constants, the lowest optical mode at Γ is 54 cm⁻¹, moving the atoms mostly along c, with 75% of its kinetic energy on Ag and 16% on Bi (16% on Bi2); and the lowest mode of the waves that double the cell, at q = (0, 1/2, 1), is 24 cm⁻¹, with 50% of its kinetic energy on Bi (35% on Bi1 and 15% on Bi2), 36% on Ag and 11% on O. Under 40 cm⁻¹ the fit can be off by tens of cm⁻¹, and can hide a weak instability. A mode can be low because its atoms are heavy, so these shares needn't show which atom is held most loosely.", "At 600 K its phonons are strongly damped. Heat then also shifts their frequencies, which is left out, and can change the value by a third or more.", "A separate calculation of its harmonic spectrum, by frozen waves, found no imaginary mode at its own wavevectors.", "The remaining notes are on the crystal's structure and ground state.", "A non-collinear magnetic order, of which none was calculated, is likely to be lower.", "In its magnetic order, a distortion strains the crystal by up to 1.7% and shifts atoms by up to 0.06 Å, which is averaged out in the structure that is given.", "Without a U, the gap in r²SCAN of a compound with moments on an open d shell can be several times too narrow."]}, "run_times": {"this_property": ["Drawing of randomly displaced supercells: 3 s on 4 vCPUs (AMD EPYC).", "r²SCAN single point, 74 runs (spin-polarised): from 18 s (60 atoms, 6 k-points) to 1.9 min (100 atoms, 12 k-points) on 16 vCPUs (AMD EPYC), summing to 56 min.", "PBEsol+U single point (20 atoms, 36 k-points, spin-polarised): 23 s on 4 vCPUs (AMD EPYC).", "PBEsol+U single point, 2 runs (20 atoms, spin-polarised): 44 s (150 k-points) and 48 s (192 k-points) on 16 vCPUs (AMD EPYC).", "PBEsol+U relaxation (20 atoms, 64 k-points, spin-polarised, 8 steps): 38 s on 16 vCPUs (AMD EPYC).", "PBEsol+U single point with band energies, 3 runs (20 atoms, 150 k-points, spin-polarised): from 36 s (bands at 15 k-points) to 1.7 min (bands at 244 k-points) on 16 vCPUs (AMD EPYC), summing to 3.1 min.", "PBEsol+U DFPT permittivity and Born charges with their ground state (20 atoms, 150 k-points, further k-points of its own for the field's response, spin-polarised): 6.0 min on 16 vCPUs (AMD EPYC).", "phono3py and FourPhonon, phonon Boltzmann transport with three-phonon scattering and randomly sampled four-phonon processes, after a fit of force constants to given forces (10 atoms, 1,215 three-phonon q-points): 4.4 min on 16 vCPUs (AMD EPYC).", "Together these used 19 vCPU-hours."]}}